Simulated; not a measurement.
{"formula": "Rb2ZnI4", "space_group": "P2_1/m", "property": "dielectric response", "method": {"name": "r²SCAN perturbation theory for the field, and r²SCAN+rVV10 finite displacements for the vibrations, at 0 K", "program": "dft", "known_error": "In our tests against measurements, in r²SCAN, electronic permittivities of main-group and closed-shell compounds were typically 4% too high (65 crystals)."}, "notes": ["The indices and the reflectance, at normal incidence, hold well below the gap and above the vibrations, and the polarisability is by Clausius and Mossotti's relation. A single permittivity is a mean over directions, and the single index and the reflectance follow from the mean electronic permittivity. The principal indices are listed lowest first, and the birefringence is their spread.", "Tensors have x along a and y in the plane of a and b, and a Born tensor is that of the atom at its site's listed position, with a row for each direction of the field. An element's sites are numbered in the structure's order.", "The listed frequencies are harmonic, at Γ and transverse, with each degenerate set given once, and a negative one is imaginary. Stability away from Γ wasn't calculated.", "The values leave out spin–orbit coupling.", "The remaining notes are on the crystal's structure and ground state.", "The gap of a halide in r²SCAN+rVV10 is typically 25 to 35% too narrow, by our tests.", "With spin–orbit coupling a gap in r²SCAN+rVV10 is usually too narrow, so it needn't be nearer the real one than the gap without."], "caution": "Some of these results are doubtful; see the notes after them.", "structure": {"cell": {"a": 7.567, "b": 8.058, "c": 10.287, "beta": 109.81}, "sites": [["Rb", "2e", 0.1942, 0.25, 0.0376], ["Rb", "2e", 0.2967, 0.25, 0.5869], ["Zn", "2e", 0.8037, 0.25, 0.2163], ["I", "2e", 0.5798, 0.25, 0.3596], ["I", "2e", 0.6308, 0.25, 0.9472], ["I", "4f", 0.0256, 0.5066, 0.2799]], "relaxed_in": "r²SCAN+rVV10", "starting_structure": "a calculated one from the Materials Project"}, "values": {"static_permittivity": null, "electronic_permittivity": 3.24, "ionic_permittivity": null, "refractive_index": 1.8, "principal_refractive_indices": [1.789, 1.798, 1.814], "birefringence": 0.025, "reflectance_below_the_gap": 0.082, "electronic_polarisability_Å3_per_formula_unit": 30.1, "static_permittivity_tensor": null, "electronic_permittivity_tensor": [[3.21, 0, -0.01], [0, 3.29, 0], [-0.01, 0, 3.22]], "born_charges_e": [{"site": "Rb1", "mean": 1.19, "tensor": [[1.28, 0, -0.06], [0, 1.15, 0], [-0.02, 0, 1.13]]}, {"site": "Rb2", "mean": 1.31, "tensor": [[1.23, 0, 0.02], [0, 1.25, 0], [-0.02, 0, 1.45]]}, {"site": "Zn", "mean": 1.8, "tensor": [[1.78, 0, -0.09], [0, 1.81, 0], [-0.06, 0, 1.8]]}, {"site": "I1", "mean": -1.09, "tensor": [[-1.42, 0, 0.44], [0, -0.8, 0], [0.42, 0, -1.05]]}, {"site": "I2", "mean": -1.1, "tensor": [[-0.91, 0, -0.19], [0, -0.78, 0], [-0.21, 0, -1.61]]}, {"site": "I3", "mean": -1.05, "tensor": [[-0.98, -0.18, -0.06], [-0.28, -1.31, -0.12], [-0.05, -0.07, -0.86]]}], "infrared_active_frequencies_cm-1": [-5, 28, 41, 44, 48, 53, 57, 62, 65, 65, 72, 77, 82, 94, 130, 175, 176, 187], "permittivity_that_each_adds": null, "other_optical_frequencies_cm-1": [13, 25, 26, 33, 38, 41, 43, 50, 51, 54, 61, 67, 69, 70, 77, 82, 94, 130, 173, 176, 185], "highest_polar_longitudinal_frequency_cm-1": 198}, "ground_state": {"method": "r²SCAN+rVV10", "program": "dft", "energy_above_hull_meV_per_atom": 0, "magnetic_order": "none"}, "notes_on_the_results": {"notes": ["The static permittivity is too unsure to count as a result. A polar vibration, at 5i cm⁻¹, is too near zero to tell whether the crystal would distort, since for such a vibration a real frequency under 20 cm⁻¹ can't be told from an imaginary one. From the electrons and the real vibrations alone, the static permittivity would be 5.05 along b, and from 5.23 to 5.58 in the plane of a and c, with a mean of 5.28. That leaves out a polar vibration that came out imaginary or at zero, so a real crystal's value may be far higher for a field along that vibration's dipole.", "The lowest optical vibration's kinetic energy is 68% I and 31% Rb, and the highest one's 71% Zn and 29% I.", "By site, the lowest vibration's kinetic energy is 29% I2, 28% I3, 17% Rb2, 14% Rb1 and 11% I1.", "The structure's symmetry forbids piezoelectricity."]}, "run_times": {"this_property": ["r²SCAN+rVV10 finite-difference Γ-point phonons with their ground state (14 atoms, 3×3×3 k-mesh): 2.2 min on 16 vCPUs (AMD EPYC).", "r²SCAN DFPT permittivity and Born charges with their ground state (14 atoms, 3×3×3 k-mesh, further k-points of its own for the field's response): 69 s on 16 vCPUs (AMD EPYC).", "Together these used 53 vCPU-minutes."]}}